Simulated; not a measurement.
{"formula": "BaZrF6", "space_group": "R-3m", "property": "electric field gradients and quadrupole couplings", "method": {"name": "r²SCAN", "program": "dft", "known_error": "In our tests on 74 crystals, 83 quadrupole couplings of various elements lay typically 10% from the measured ones, and within 25% four times in five, though small ones can be far off."}, "notes": ["The gradients are for atoms at rest. Vzz is the tensor's principal value of largest size. A coupling is the size of eQVzz/h, for the isotope's tabulated quadrupole moment Q (Stone, IAEA, INDC(NDS)-0833, 2021).", "The remaining notes are on the crystal's structure and ground state.", "The gap of a halide in r²SCAN is typically 25 to 35% too narrow, by our tests."], "structure": {"cell": {"a": 7.546, "c": 7.553}, "sites": [["Ba", "3a", 0, 0, 0], ["Zr", "3b", 0, 0, 0.5], ["F", "18h", 0.1207, 0.8793, 0.6655]], "relaxed_in": "r²SCAN", "starting_structure": "a calculated one from the Alexandria database"}, "values": {"sites": {"Ba": {"Vzz_1e21_V_per_m2": 10.3, "asymmetry": 0.0, "Vzz_axis": "along c", "isotope": "137Ba", "quadrupole_coupling_size_MHz": 58.8, "highest_NQR_line_MHz": 29.4}, "Zr": {"Vzz_1e21_V_per_m2": -6.58, "asymmetry": 0.0, "isotope": "91Zr", "quadrupole_coupling_size_MHz": 28.0, "highest_NQR_line_MHz": 8.4}, "F": {"Vzz_1e21_V_per_m2": -2.73, "asymmetry": 0.64}}}, "ground_state": {"method": "r²SCAN", "program": "dft", "energy_above_hull_meV_per_atom": 45, "magnetic_order": "none"}, "notes_on_the_results": {"notes": ["The remaining notes are on the crystal's structure and ground state.", "The crystal lies 45 meV per atom above another structure of this formula, a measured one (COD 2106543) in space group P2_1/c."]}, "run_times": {"this_property": ["r²SCAN single point with electric field gradients (8 atoms, 320 k-points): 7 s on 4 vCPUs (AMD EPYC)."]}}